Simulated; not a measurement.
{"formula": "Cu2CdSnTeSe3", "space_group": "Cm", "property": "point defect", "of": {"defect": "N on Se's site", "site": ["Se", "2a", 0.8825, 0, 0.7668]}, "method": {"name": "HSE06 supercell at one k-point, with the atoms held where r²SCAN+rVV10 left them after a search in PBEsol, and corrected for its size", "program": "VASP 6.6.1, with our DFT code for the band gap and the permittivities, our DFT code for the step to the valence-band top, and pydefect 0.10.1 for the correction", "known_error": "Only two deep acceptors' levels were checked, which were 0.06 and 0.13 eV deeper than measured; those tests had no host whose gap r²SCAN closes. Any check of this hybrid's levels against measurement, here or in the notes, used r²SCAN's step from the supercell's highest filled level to the valence-band top. None was repeated with the hybrid's own step, which is used here. That step is calculated in our DFT code, and is taken to be the same in VASP."}, "notes": ["Only the nearest neighbours are listed, so longer bonds may be left out.", "The remaining notes are on the crystal's structure and ground state.", "r²SCAN+rVV10 puts Cu's and Ag's filled d levels too high, so such a compound's gap is typically 0.6 to 1.1 eV too narrow, and can close."], "caution": "Some of these results are doubtful; see the notes after them.", "structure": {"cell": {"a": 8.385, "b": 8.365, "c": 7.141, "beta": 125.45}, "sites": [["Cu", "4b", 0, 0.237, 0], ["Cd", "2a", 0.4948, 0, 0.4763], ["Sn", "2a", 0.98, 0, 0.4839], ["Te", "2a", 0.383, 0, 0.777], ["Se", "2a", 0.8825, 0, 0.7668], ["Se", "4b", 0.352, 0.257, 0.2074]], "relaxed_in": "r²SCAN+rVV10", "starting_structure": "a calculated one from the Open Quantum Materials Database"}, "values": {"host_band_gap_eV": 0.6, "stable_charges": [0, -1], "transition_levels": [{"charges": "0/-1", "above_valence_band_eV": null, "below_conduction_band_eV": null}]}, "ground_state": {"method": "r²SCAN+rVV10", "program": "our DFT code", "energy_above_hull_meV_per_atom": 21, "magnetic_order": "none"}, "notes_on_the_results": {"notes": ["Charges from +1 to −1 were calculated, in a supercell of 48 atoms whose images lie 11.0 Å apart. There, at one mean-value k-point, away from Γ, VASP relaxed twelve defect structures with PBEsol, and then, with r²SCAN+rVV10, the best at each charge that the defect held. A relaxation stops, often at its first step in the second functional, once it is predicted to gain under 4 meV more in the first or 8 meV in the second, and that gain is counted. One that runs out of steps may have up to 50 meV left. The size correction (after Kumagai and Oba) uses a static permittivity of 13.0 to 13.8 by axis, from our DFT code's perturbation theory with r²SCAN. That functional gives this crystal next to no gap, so the permittivity is a rough one, from a coarse k-mesh that avoids the points of high symmetry. Of two sites it is on the one that is lowest at a charge of −1, by 0.09 eV in PBEsol. Its other charges were started only there, and on another site its levels may differ.", "VASP then ran HSE06 on two of the defect's structures and on the perfect cell, with the atoms held. Those are the states that were stable in r²SCAN or might become so, and the hybrid hasn't tested any other charge. The valence-band top is the perfect cell's highest level, moved by HSE06's own step from its k-point to the true top, and the gap of 0.6 eV is HSE06's by our DFT code. Spin–orbit coupling is left out, and may narrow that gap by up to a few tenths of an eV. The step from the perfect cell's highest filled level to the valence-band top is 0.13 eV, by two HSE06 runs in our DFT code on r²SCAN+rVV10's structures: the perfect supercell at its one k-point, and the crystal's own cell on a k-mesh. Having only one k-point shifts that level, usually downwards through the exact exchange, and counting the step from it cancels that error.", "A carrier is widely spread in the hybrid. In so small a cell its exchange with itself and the size correction then make its level too deep, so that isn't settled. In our tests such acceptors came out 0.15 to 0.35 eV deeper than measured.", "As the Fermi level rises through the gap, the defect's charge goes from 0 to −1. (0/−1) isn't settled, and came out 0.16 eV above the valence-band top and 0.43 eV below the conduction-band bottom. No positive state was found to be stable in the gap.", "Counting from the valence-band top, the study from r²SCAN+rVV10's energies, in the same gap, has (0/−1) shallow, about 0.037 eV from the valence-band top by a hydrogen-like model.", "At a charge of −1, it has 2 Cu at 1.94 Å, 1 Sn at 2.05 Å and 1 Cd at 2.21 Å, where Se had 2 Cu at 2.40 Å, 1 Sn at 2.58 Å and 1 Cd at 2.66 Å. At a charge of 0, with one unpaired electron and 48% of the atoms' spin on two Cu and one N, it has 2 Cu at 1.93 Å, 1 Sn at 2.06 Å and 1 Cd at 2.21 Å, where Se had 2 Cu at 2.40 Å, 1 Sn at 2.58 Å and 1 Cd at 2.66 Å.", "At a charge of −1, HSE06 leaves a force of 0.7 eV/Å, net of any in the perfect cell, on an atom, so that state might gain up to some tenths of an eV by relaxing. At a charge of 0 a carrier has a wide orbital, which in so small a cell gains up to 0.11 eV too much by exchange with itself, so it may be bound that much less."]}, "run_times": {"this_property": ["Our DFT code, r²SCAN single point (8 atoms, 48 k-points): 13 s on 4 vCPUs (AMD EPYC).", "Our DFT code, r²SCAN single point (8 atoms, 420 k-points): 29 s on 16 vCPUs (AMD EPYC).", "Our DFT code, r²SCAN single point with band energies (8 atoms, 245 k-points, bands at 334 k-points): 28 s on 16 vCPUs (AMD EPYC).", "Our DFT code, r²SCAN single point with band energies, 3 runs (8 atoms): from 28 s (100 k-points, bands at 4 k-points) to 79 s (245 k-points, bands at 5 k-points) on 4 vCPUs, summing to 2.7 min.", "Our DFT code, HSE06 single point with band energies, 2 runs (8 atoms, 75 k-points): 2.2 min (bands at 3 k-points) and 2.6 min (bands at 5 k-points) on 16 vCPUs (AMD EPYC).", "Our DFT code, HSE06 single point (8 atoms, 75 k-points): 1.7 min on 16 vCPUs (AMD EPYC).", "Our DFT code, r²SCAN DFPT permittivity and Born charges with their ground state (8 atoms, 45 k-points): 8.8 min on 4 vCPUs (Intel Xeon 6975P-C).", "Our DFT code, r²SCAN DFPT Γ-point phonons with their ground state (8 atoms, 45 k-points): 36 min on 4 vCPUs (AMD EPYC 9R45).", "pydefect, finite-size charge corrections, 12 runs: 2 to 3 s each on 4 vCPUs (AMD EPYC), summing to 31 s.", "Our DFT code, HSE06 single point of the perfect supercell for the step to the valence-band top (48 atoms, 1 k-point): 37 s on 16 vCPUs (Intel Xeon).", "Our DFT code, HSE06 single point with band edges for the step to the valence-band top (8 atoms, 125 k-points): 80 s on 16 vCPUs (Intel Xeon).", "Its runs, timed or not, include those on the perfect crystal, and the semilocal search for the defect's structures."]}}